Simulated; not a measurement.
{"formula": "BaMoF5", "space_group": "P2_12_12_1", "property": "refractive index and optical absorption", "method": {"name": "r²SCAN+U by independent particles, moved to HSE06's gap, without excitons, local fields, phonons or spin–orbit coupling", "program": "dft", "known_error": "We have no test on magnets, and in our tests on 54 other crystals with direct gaps over 1.2 eV, it missed the refractive index measured below the gap by 3% on average."}, "notes": ["In a magnet one shift for all transitions is crude, and those within an ion's own shell, which colour many such crystals, are missing.", "The onsets share the error of HSE06's gap. In our one test on a magnet of a 4d or 5d metal HSE06's gap was about 2 eV wider than the measured one, and in 44 magnetic insulators of 3d metals it missed by 0.7 eV on average.", "The remaining notes are on the crystal's structure and ground state.", "The gap in r²SCAN+U may be too narrow, but a U on Mo or W can also open a gap in a crystal that is really a metal.", "r²SCAN+U can choose the wrong magnetic order, or give one to a crystal that really has none."], "caution": "The crystal's structure or ground state is in some doubt; see the notes after the results.", "structure": {"cell": {"a": 4.803, "b": 6.114, "c": 14.131}, "sites": [["Ba", "4a", 0.3481, 0.1476, 0.1608], ["Mo", "4a", 0.0323, 0.1299, 0.411], ["F", "4a", 0.1415, 0.8829, 0.0094], ["F", "4a", -0.1271, 0.8825, 0.4907], ["F", "4a", 0.3167, 0.6312, 0.1705], ["F", "4a", 0.3113, 0.1094, 0.825], ["F", "4a", 0.3088, 0.6203, 0.8287]], "relaxed_in": "r²SCAN+U (U = 2.7 eV on Mo)", "starting_structure": "a guess, made by putting other elements into another crystal's structure, and relaxing or resizing it with learned potentials"}, "values": {"refractive_index_at_long_wavelengths": 1.64, "electronic_permittivity": 2.68, "refractive_index_at_589_nm": 1.65, "refractive_index_at_589_nm_by_polarisation": {"along a": 1.64, "along b": 1.66, "along c": 1.66}, "birefringence_at_long_wavelengths": 0.016, "birefringence_at_589_nm": 0.016, "abbe_number": 60, "onset_of_direct_absorption_at_1_per_μm_eV": 4.91, "onset_above_band_gap_eV": 0.89, "onset_of_direct_absorption_at_10_per_μm_eV": 7.84, "direct_absorption_at_589_nm_per_μm": 0, "efficiency_of_an_ideal_solar_cell_0.5_μm_thick_by_direct_absorption_percent": 0.0}, "ground_state": {"method": "r²SCAN+U", "program": "dft", "energy_above_hull_meV_per_atom": 0, "magnetic_order": "ferromagnetic", "kind_of_order_is_decided_in_this_method": false}, "notes_on_the_results": {"notes": ["The least direct gap is 4.48 eV, as in HSE06. The band gap in HSE06 is 4.02 eV, and without a phonon or the flip of a spin nothing is absorbed between the two.", "The transition across r²SCAN+U's least direct gap, at Γ, is forbidden or nearly so: its Kane energy 2|p|²/m is under 0.01 eV. No transition at that point up to 3.0 eV higher has a mean Kane energy of 1 eV.", "Direct absorption that is under 1 per μm, but can still matter in a thick piece, begins at the least direct gap of 4.48 eV.", "The polarisations' onsets lie close together: their spread, from where one reaches 1 per μm to where all do, is 0.07 eV.", "Up to 11 eV, the mean ε₂, smoothed by 0.1 eV, has peaks of 0.16 at 5.7 eV and 3.7 at 10.7 eV.", "The remaining notes are on the crystal's structure and ground state.", "The crystal's relaxation moved far from the starting structure.", "The magnetic order is undecided, since the lowest states are too close to rank with confidence.", "The gap depends on the order: in r²SCAN+U and on the same k-points, another state, with opposed spins and no net moment, has a gap that is 0.22 eV wider."]}, "run_times": {"this_property": ["HSE06 single point with band energies (28 atoms, 18 k-points, bands at 7 k-points, spin-polarised): 97 s on 16 vCPUs (Intel Xeon).", "PBEsol+U single point (28 atoms, 9 k-points, spin-polarised): 28 s on 4 vCPUs (Intel Xeon).", "HSE06 single point (28 atoms, 18 k-points, spin-polarised): 84 s on 16 vCPUs (Intel Xeon).", "r²SCAN+U single point with independent-particle optics (28 atoms, 96 k-points, 251 bands, k·p interpolation between the k-points, spin-polarised): 3.2 min on 16 vCPUs (Intel Xeon).", "r²SCAN+U single point with independent-particle optics (28 atoms, 96 k-points, 1 k-point for the optics, 90 empty bands, spin-polarised): 3.4 min on 16 vCPUs (Intel Xeon).", "Together these used 2.6 vCPU-hours."]}}